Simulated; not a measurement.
{"formula": "ThCmO4", "space_group": "I4_1/amd", "property": "band gap", "method": {"name": "HSE06, without phonons or spin–orbit coupling, but for the values that name the coupling", "program": "dft", "known_error": "In our tests on four magnetic dioxides of actinides, HSE06 missed the measured gap by 0.3 eV on average."}, "notes": ["HSE06's band edges were sought on its k-mesh, at points where the ground state's bands lie at or near their edges, and where its own levels pointed to a narrower gap. So a place that symmetry doesn't fix is usually taken from those bands, and is only rough.", "That is with the moments along c, and is only an estimate, since a magnet's band edges may be other states in the two methods.", "Coordinates of k are in the reciprocal axes of the conventional cell.", "The remaining notes are on the crystal's structure and ground state.", "Nearly all the compounds of Cm from which the hull is built are copies of like elements' compounds, so a missing competing phase is likelier than usual.", "A partly filled 5f shell has several states in r²SCAN, and a calculation can end in one that is up to 0.1 eV per atom above the lowest, with another gap and another ranking of the magnetic orders.", "The ground state's moments on curium are the spins alone, without the orbital moments that spin–orbit coupling brings. The real moments on curium, and their order, may be quite different, or they may vanish.", "r²SCAN puts the filled 5f levels of curium too high and the empty ones too low, so the real gap may be much wider than r²SCAN's, as it was by 1.5 to 2 eV in our tests of three dioxides.", "r²SCAN can choose the wrong magnetic order, or give one to a crystal that really has none."], "structure": {"origin_choice": 2, "cell": {"a": 5.503, "c": 11.015}, "sites": [["Th", "4a", 0, 0.75, 0.125], ["Cm", "4b", 0, 0.25, 0.375], ["O", "16f", 0.2557, 0, 0]], "relaxed_in": "r²SCAN", "starting_structure": "a guess, made by putting other elements into another crystal's structure, with its cell estimated from like compounds, by learned potentials and a fit to DFT's volumes"}, "values": {"band_gap_eV": 1.33, "gap_type": "indirect", "valence_top_at": "near k = (0.57, 0, 0)", "conduction_bottom_at": "zone-boundary point k = (0.5, 0.5, 0.5)", "least_direct_gap_eV": 1.45, "least_direct_gap_at": "near k = (0.57, 0, 0)", "band_gap_with_spin_orbit_eV": 1.34}, "ground_state": {"method": "r²SCAN", "program": "dft", "energy_above_hull_meV_per_atom": 22, "band_gap_eV": 0.41, "band_gap_with_spin_orbit_eV": 0.42, "magnetic_order": "antiferromagnetic"}, "notes_on_the_results": {"notes": ["The gap with spin–orbit coupling is HSE06's, plus the 0.01 eV that the coupling adds to the gap in r²SCAN on this structure.", "The coupling changes the ground state's gap by at most a third, and on average narrows its direct gaps by under a third of the least one, so the bands are taken not to be inverted by it."]}, "run_times": {"this_property": ["HSE06 single point with band energies, 2 runs (12 atoms, 75 k-points, bands at 5 k-points, spin-polarised): 3.7 to 4.8 min each on 16 vCPUs (Intel Xeon).", "PBEsol+U single point, 2 runs (12 atoms, 16 k-points, spin-polarised): 18 to 19 s each on 4 vCPUs (Intel Xeon).", "PBEsol+U search for the lowest filling of the orbitals (12 atoms, 16 k-points, spin-polarised, light settings): 8 s on 4 vCPUs (Intel Xeon).", "Together these used 2.3 vCPU-hours."]}}